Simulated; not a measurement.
{"formula": "ScHf3Ni4", "space_group": "Pm", "property": "relaxed structure and formation energy", "method": {"name": "r²SCAN", "program": "dft", "known_error": "On alloys and other crystals with few anions or none in our tests, it missed measured formation enthalpies by 0.05 eV per atom and volumes by 1.5% on average. Its competing phases and elements may have used any of our builds. Put on one zero, their energies agreed within 0.13 meV per atom in nine of ten, but about one magnetic run in fifty ended in another state."}, "notes": ["A learned potential took the relaxation's first steps, and DFT finished it. No distortion of lower symmetry was looked for, except any that an order of spins or orbitals brings, so the crystal may be unstable against one.", "The values with spin–orbit coupling rest on a further run, with no atom moved. All the others leave it out.", "The hull is built from a list of measured and predicted phases of these elements, in the same method. Most of those were relaxed by a learned potential and then loosely by DFT, which in a few left the potential's cell as it was.", "In our tests the cohesive energies of 22 transition metals missed by 0.4 eV per atom on average, and a compound carries its elements' errors in proportion.", "The states at the Fermi level are averaged over about 0.1 eV.", "A label such as Hf1 counts that element's sites, in the structure's order.", "The formation energy is relative to hcp Sc (ferromagnetic in r²SCAN, unlike the real metal; the moments lower that metal by about 40 meV per Sc atom), hcp Hf and ferromagnetic fcc Ni.", "Our list of phases has no other structure of this formula, so none was compared."], "values": {"formation_energy_eV_per_atom": -0.479, "energy_above_hull_meV_per_atom": 12, "cohesive_energy_eV_per_atom": 5.7, "band_gap_eV": 0.0, "states_at_fermi_level_per_eV_per_atom": 0.66, "unenhanced_sommerfeld_coefficient_mJ_per_K2_per_mol_of_atoms": 1.56, "density_g_per_cm3": 10.52, "volume_Å3_per_atom": 16.09, "magnetic_order": "none", "formation_energy_with_spin_orbit_eV_per_atom": -0.486, "band_gap_with_spin_orbit_eV": 0.0, "states_at_fermi_level_with_spin_orbit_per_eV_per_atom": 0.67, "dimensions_of_bonding": 3, "is_polar": true, "nearest_neighbours_Å": {"Ni–Ni": 2.56, "Hf–Ni": 2.6, "Sc–Ni": 2.64}, "neighbours": {"Sc": "7 Ni at 2.64 to 2.75 Å and 8 Hf at 3.27 to 3.39 Å", "Hf1 and Hf3": "7 Ni at 2.60 to 2.73 Å, 2 Sc at 3.27 to 3.39 Å and 6 Hf at 3.26 to 3.40 Å", "Hf2": "7 Ni at 2.65 to 2.71 Å, 4 Hf (1 at 3.26, 1 at 3.32 and 2 at 3.40 Å) and 4 Sc (2 at 3.33 and 2 at 3.36 Å)", "Ni1, Ni3 and Ni4": "2 Ni at 2.56 to 2.58 Å, 5 Hf at 2.60 to 2.73 Å and 2 Sc at 2.64 to 2.75 Å", "Ni2": "2 Ni at 2.58 Å, 6 Hf at 2.63 to 2.71 Å and 1 Sc at 2.66 Å"}, "lowest_mixture_of_other_formulas": [{"formula": "HfNi", "space_group": "Cmcm", "share_of_atoms": 0.75, "formation_energy_eV_per_atom": -0.5, "structure_is_from": "the Materials Project"}, {"formula": "ScNi", "space_group": "Pm-3m", "share_of_atoms": 0.25, "formation_energy_eV_per_atom": -0.466, "structure_is_from": "the Materials Project"}], "energy_above_that_mixture_meV_per_atom": 12}, "structure": {"cell": {"a": 4.967, "b": 4.159, "c": 6.231, "beta": 90.99}, "sites": [["Sc", "1a", 0, 0, 0], ["Hf", "1a", 0.2136, 0, 0.4987], ["Hf", "1b", 0.4987, 0.5, 0.1353], ["Hf", "1b", 0.7114, 0.5, 0.6328], ["Ni", "1a", 0.4973, 0, 0.8558], ["Ni", "1a", 0.707, 0, 0.3526], ["Ni", "1b", 0.0012, 0.5, 0.2886], ["Ni", "1b", 0.2136, 0.5, 0.7714]], "relaxed_in": "r²SCAN", "before_relaxation": {"source": "a guess, made by putting other elements into another crystal's structure, and relaxing or resizing it with learned potentials", "space_group": "Pm", "cell": {"a": 5.035, "b": 4.175, "c": 6.063, "beta": 90.5}, "sites": [["Sc", "1a", 0, 0, 0], ["Hf", "1a", 0.2114, 0, 0.499], ["Hf", "1b", 0.4988, 0.5, 0.137], ["Hf", "1b", 0.7091, 0.5, 0.6352], ["Ni", "1a", 0.5038, 0, 0.8567], ["Ni", "1a", 0.6992, 0, 0.3555], ["Ni", "1b", 0.0075, 0.5, 0.2886], ["Ni", "1b", 0.2073, 0.5, 0.7717]]}}, "notes_on_the_results": {"notes": ["The relaxed crystal is itself among the listed phases, one built by analogy with a form of ScHf₃Si₄.", "No lower state came from starting with parallel spins."]}, "run_times": {"relaxation_and_ground_state": ["The learned potential PET-OMat, first guess at the structure, which DFT may not use (8 atoms): 11 s on 4 vCPUs (AMD EPYC).", "r²SCAN single point, 4 runs (8 atoms): from 20 s (240 k-points, light settings) to 80 s (240 k-points, spin-polarised, light settings) on 4 vCPUs (AMD EPYC), summing to 3.0 min.", "r²SCAN single point (8 atoms, 640 k-points): 23 s on 16 vCPUs (AMD EPYC).", "r²SCAN relaxation, 2 runs (8 atoms): 27 s (288 k-points, 7 steps) and 34 s (640 k-points, 5 steps) on 16 vCPUs (AMD EPYC).", "r²SCAN single point with band energies (8 atoms, 336 k-points, bands at 484 k-points): 34 s on 16 vCPUs (AMD EPYC).", "r²SCAN single point with density of states (8 atoms, 168 k-points, 1,344-point k-mesh for the density of states): 18 s on 16 vCPUs (AMD EPYC).", "r²SCAN+SOC single point with density of states (8 atoms, 168 k-points, 1,344-point k-mesh for the density of states): 72 s on 16 vCPUs (AMD EPYC).", "Together these used 68 vCPU-minutes."]}}